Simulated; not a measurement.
{"formula": "Tl2Ba2CaCu2O8", "space_group": "I4/mmm", "property": "relaxed structure and ground state", "method": {"name": "vdW-DF2", "program": "VASP 6.6.1", "in_general": "The crystal is relaxed with density functional theory in VASP, a plane-wave PAW code, using vdW-DF2, a nonlocal van der Waals functional, with spin. DFT starts from a learned potential's guess (PET-MAD or PET-OMat) where that lies near the starting structure, and from the starting structure too where the guess goes far. A few collinear magnetic orders are tried wherever a moment survives, and the relaxation keeps the starting symmetry unless such an order lowers it. All this is at 0 K, for perfectly ordered crystals, without zero-point energy, spin–orbit coupling or a Hubbard U. VASP gives the energies, forces and stresses, and our own optimiser moves the atoms and the cell, with the stress corrected for the finite cutoff."}, "values": {"volume_Å3_per_atom": 16.11, "density_g_per_cm3": 6.72, "formation_energy_eV_per_atom": -1.772, "band_gap_eV": 0.0, "magnetic_order": "none"}, "structure": {"cell": {"a": 3.961, "c": 30.814}, "sites": [["Tl", "4e", 0, 0, 0.2882], ["Ba", "4e", 0, 0, 0.1174], ["Ca", "2a", 0, 0, 0], ["Cu", "4e", 0, 0, 0.4496], ["O", "4e", 0, 0, 0.2183], ["O", "4e", 0, 0, 0.3564], ["O", "8g", 0, 0.5, 0.0514]], "relaxed_in": "vdW-DF2", "starting_structure": "a calculated one from the Materials Project", "before_relaxation": {"space_group": "I4/mmm", "cell": {"a": 3.889, "c": 30.404}, "sites": [["Tl", "4e", 0, 0, 0.2877], ["Ba", "4e", 0, 0, 0.1172], ["Ca", "2a", 0, 0, 0], ["Cu", "4e", 0, 0, 0.4494], ["O", "4e", 0, 0, 0.2193], ["O", "4e", 0, 0, 0.3544], ["O", "8g", 0, 0.5, 0.0521]]}}, "notes_on_the_results": {"notes": ["Relaxed Tl₂Ba₂CaCu₂O₈: space group I4/mmm, 15 atoms in the primitive cell, 16.11 Å³ per atom, 6.72 g/cm³", "Neighbours: Tl has 6 O (1 at 2.10, 1 at 2.16 and 4 at 2.81 Å, the nearest two 180° apart). Ba has 9 O (4 at 2.84, 4 at 2.91 and 1 at 3.11 Å). Ca has 8 O at 2.54 Å [CaO₈ cube]. Cu has 5 O (4 at 1.98 and 1 at 2.87 Å) [CuO₄ square]. O1 has 5 Tl (1 at 2.16 and 4 at 2.81 Å) and 1 Ba at 3.11 Å. O2 has 1 Tl at 2.10 Å, 1 Cu at 2.87 Å and 4 Ba at 2.91 Å. O3 has 2 Cu at 1.98 Å (178° apart), 2 Ca at 2.54 Å and 2 Ba at 2.84 Å. The shortest Cu–Cu distance is 3.11 Å, Ca–Cu 3.20 Å, Ba–Cu 3.48 Å, Ba–Ca 3.62 Å, Tl–Tl 3.66 Å, Ba–Ba 3.96 Å and Ca–Ca 3.96 Å.", "Formation energy: −1.772 eV per atom, from hcp Tl (space group P6_3/mmc), bcc Ba (space group Im-3m), fcc Ca (space group Fm-3m), fcc Cu (space group Fm-3m) and O₂ molecules.", "Magnetism: no moments. No lower state came from starting with parallel or opposed spins. The first, coarse run had moments, which died in the relaxation.", "Band gap (vdW-DF2): none, so it is a metal. The density of states at the Fermi level, averaged over about 0.1 eV, is 0.17 per eV per atom."]}, "run_times": {"this_calculation": ["VASP, vdW-DF2 single point, 12 runs: from 54 s (15 atoms, 100 k-points, light settings) to 9.4 min (30 atoms, 50 k-points, spin-polarised, light settings) on 32 vCPUs, summing to 46 min.", "The learned potential PET-OMat, finite-difference Hessian to precondition DFT's relaxation, 2 runs (15 atoms): 11 to 12 s each on 4 vCPUs (AMD EPYC).", "VASP, vdW-DF2 relaxation, 2 runs (15 atoms, 81 k-points, spin-polarised, 4 steps): 7.0 to 8.3 min each on 32 vCPUs.", "VASP, vdW-DF2 single point with band energies (15 atoms, 200 k-points, bands at 74 k-points): 2.5 min on 32 vCPUs (AMD EPYC).", "Together these used 34 vCPU-hours."]}}